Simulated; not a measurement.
{"fragment": "CHC", "formula": "C2H", "covered_by": "Si*, 15 in the cell, or 13.0 a nm²", "face": "NiSi(111)", "about": "Part of a network of reactions for the thermal atomic layer deposition of NiSi on itself. The slab was cut from the crystal at rev-vdW-DF2's lattice (a = 5.156, b = 3.364, c = 5.600 Å), and is 8.2 Å thick, with its lowest 57% of atoms held and Ni and Si outermost. In rev-vdW-DF2 it had the lowest surface energy, by only 1 to 3%, of 39 endings of 9 low-index faces that aren't polar, each in its smallest cell, at chemical potentials midway between those of the film's equilibria with its two neighbouring solids. In rev-vdW-DF2's tests of this slab with Cl, CO and an adatom, a finer k-mesh than the energies' moved an energy of adsorption by up to 0.01 eV (0.8%), a wider cell (where the site was the same) by 0.009 eV (0.7%), and more held layers by 0.03 eV (2.3%), where the percentages are of those energies' mean size.", "method": "Plane-wave PAW DFT in our DFT code. rev-vdW-DF2 made the structures and vibrations, from starts that learned potentials proposed, and r²SCAN+rVV10, optB88-vdW and RPBE are single points on those structures. optB88-vdW is close kin to rev-vdW-DF2, so their agreement shows little. RPBE has no dispersion, so it binds large fragments too weakly, to the slab and to each other. A star marks what is adsorbed. Energies are electronic, with no zero-point energy unless they say so. PET-MAD ran with D3 dispersion. The slab is Ni42Si48, with its lowest 51 atoms held, in a cell of 1.16 nm² by 25 Å, with a dipole correction. Its k-mesh is 2×2 shifted for structures and 3×3 shifted for energies, which are extrapolated from a Gaussian smearing of 0.2 eV. Each energy had a search for lower electronic states. rev-vdW-DF2's also tested for a magnet, and the other methods have spin only where it found one. In a bond or a structure the slab's atoms are marked (s) and the layer's (l), and z is from the slab's highest atom under the layer alone. Atoms count as bonded within 1.22 times the sum of their covalent radii plus 0.1 Å, and hollows of different stacking aren't told apart. Wavenumbers are with the slab held still, so by the reduced mass the stretch of a bond to one of its atoms is too low, by up to about half where that atom is much the lighter. The layer is held still too, so the stretch of a heavy atom's bond to one of its light atoms can be several times too low. The layer serves as the surface. Its atoms stay near their places in the lowest arrangement found in which all touch the slab, and none of the slab's moves by over about 1.8 Å. Each energy is taken against that layer alone. Whatever the equation names is added to the whole layer. Whether such a layer would form, or last at a process's temperature, isn't tested here.", "the_layer_alone_in_rev-vdW-DF2": {"copies_by_their_bonds": {"Si to 2 Si": 6, "Si to 2 Ni and 1 Si": 3, "Si to 1 Ni and 2 Si": 3, "Si to 1 Ni and 1 Si": 3}, "contacts_of_bonding_length_between_copies": {"Si–Si": 21}}, "known_errors": ["Against 9 binding energies of H, O and small molecules on Ru, Rh and Ir, derived from measurements, the mean absolute error was 0.33 eV (29% of the mean size) in rev-vdW-DF2, 0.49 (43%) in r²SCAN+rVV10, 0.33 (29%) in optB88-vdW and 0.29 (25%) in RPBE. In rev-vdW-DF2, all of them were too strong. RPBE's error is mostly that of NH₃ and two alkanes, which it binds too weakly or not at all. In rev-vdW-DF2, 7 differences between them of over 0.2 eV (0.61 on average) were 25% off, and 100% had the right sign. So rev-vdW-DF2 missed our pass mark (0.2 eV and 25%, with differences under 50% off and 85% right in sign). Trends between faces are barely tested. No measured case had a halogen, a precursor or a large ligand, or was on Mo or a compound.", "That check is of clean faces. Among spectators only two values were checked, water's binding among O on Ru and CO's barrier to burning among O on Rh (with 0.44 of a layer, against the measured 0.5), and the mean absolute error was 0.18 eV (20% of the mean size) in rev-vdW-DF2, 0.33 (37%) in r²SCAN+rVV10, 0.18 (21%) in optB88-vdW and 0.27 (30%) in RPBE. These are too few for a pass.", "A lower arrangement may exist. A fragment that is no step's reactant has seldom had such a start.", "Of 161 random states and tops on covered faces, a search twice as long from another seed found one lower by over 0.1 eV for 29 (18%), by 1.12 eV at most, and only a higher one for 25. It found one for 1 of the 2 that had none.", "In 14 random cases with no spin in the narrower cells, VASP's r²SCAN+rVV10 gave the saddles' heights over their two ends within 0.008 eV of this program's on average (1.0% of their mean size), and 0.04 eV at worst."], "search": "The learned potential PET-MAD relaxed 40 starts, and then 16 changes to the lowest. Another learned potential relaxed the lowest again, with more starts. DFT relaxed 2 of the proposed structures.", "reaction": "2 CH4(g) → CHC* + 3.5 H2(g)", "its_energy_eV": {"covered": {"rev-vdW-DF2": 2.93, "r²SCAN+rVV10": 3.14, "optB88-vdW": 2.91, "RPBE": 3.68, "range": "0.77 eV, 24% of their mean size (0.23 eV without RPBE)", "signs": "agree"}, "clean": {"rev-vdW-DF2": 3.0, "r²SCAN+rVV10": 3.21, "optB88-vdW": 3.02, "RPBE": 3.65}}, "rise_from_the_clean_face_eV": {"rev-vdW-DF2": -0.07, "r²SCAN+rVV10": -0.07, "optB88-vdW": -0.11, "RPBE": 0.04, "range": "0.15 eV, of values near zero (0.04 eV without RPBE)", "signs": "differ, but only by RPBE's"}, "in_rev-vdW-DF2": {"bonded": "C to 2 Si (×2)", "bonded_on_the_clean_face": "C to 1 Ni and 2 Si; C to 1 Ni and 1 Si", "bonds_to_the_slab_Å": {"C1–Si(l)": [1.81], "C1–Si(s)": [1.83], "C2–Si(l)": [1.91, 1.95]}, "own_bonds_Å": {"C1–C2": 1.47, "C2–H3": 1.1}, "bader_charge_e": -2.75, "bader_charges_e": {"C1": -1.6, "C2": -1.2, "H3": 0.05}, "work_function_eV": {"the_layer_alone": 4.43, "with_it": 4.25}, "wavenumbers_cm-1": "294 460 507 563 703 849 1074 1078 2990", "structure_Å": "C1 0.00 0.00 1.73; C2 1.23 -0.35 2.47; H3 1.21 -0.32 3.57; Si(s) 0.14 0.07 -0.10; Si(l) -1.76 -0.31 2.01; Si(l) 1.83 -2.04 1.72; Si(l) 2.55 0.72 1.60"}, "run_times": ["a search for a fragment's layers with the learned potential PET-MAD (111 atoms): 1,681 s on 16 vCPUs (AMD EPYC).", "anneals by molecular dynamics, and relaxations with a learned potential, and not DFT (105 atoms): 44 s on one shared H100.", "relaxations with a learned potential, and not DFT, 2 runs (105 to 108 atoms): 4 to 18 s each on one shared H100.", "rev-vdW-DF2 relaxation of a slab in our DFT code, 6 runs (105 to 108 atoms): 53 to 206 s each on 16 vCPUs (AMD EPYC, Intel Xeon).", "rev-vdW-DF2 single point on a slab in our DFT code, with a search for lower electronic states, 3 runs (105 to 108 atoms): 82 to 343 s each on 16 vCPUs (AMD EPYC, Intel Xeon).", "a search for a fragment's poses with the learned potential PET-MAD (108 atoms): 173 s on 16 vCPUs (AMD EPYC).", "r²SCAN+rVV10 single point on a slab in our DFT code, with a search for lower electronic states, 2 runs (105 to 108 atoms): 137 to 308 s each on 16 vCPUs (AMD EPYC, Intel Xeon).", "optB88-vdW single point on a slab in our DFT code, with a search for lower electronic states, 2 runs (105 to 108 atoms): 40 to 59 s each on 16 vCPUs (AMD EPYC).", "RPBE single point on a slab in our DFT code, with a search for lower electronic states, 2 runs (105 to 108 atoms): 33 to 194 s each on 16 vCPUs (AMD EPYC, Intel Xeon).", "rev-vdW-DF2 force constants of an adsorbate by finite differences in our DFT code (108 atoms): 357 s on 16 vCPUs (AMD EPYC)."]}